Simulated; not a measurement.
{"formula": "Ti5InAl4", "space_group": "P4/mmm", "property": "relaxed structure and formation energy", "method": {"name": "r²SCAN", "program": "dft", "known_error": "On alloys and other crystals with few anions or none in our tests, it missed measured formation enthalpies by 0.05 eV per atom and volumes by 1.5% on average. Its competing phases and elements may have used any of our builds. Put on one zero, their energies agreed within 0.13 meV per atom in nine of ten, but about one magnetic run in fifty ended in another state."}, "notes": ["A learned potential took the relaxation's first steps, and DFT finished it. No distortion of lower symmetry was looked for, except any that an order of spins or orbitals brings, so the crystal may be unstable against one.", "The hull is built from a list of measured and predicted phases of these elements, in the same method. Most of those were relaxed by a learned potential and then loosely by DFT, which in a few left the potential's cell as it was.", "In our tests the cohesive energies of 22 transition metals missed by 0.4 eV per atom on average, and a compound carries its elements' errors in proportion.", "The states at the Fermi level are averaged over about 0.1 eV.", "A label such as Ti1 counts that element's sites, in the structure's order.", "The formation energy is relative to ω-Ti (lower in r²SCAN than its usual form), tetragonal In and fcc Al.", "Our list of phases has no other structure of this formula, so none was compared."], "structure": {"cell": {"a": 2.854, "c": 20.425}, "sites": [["Ti", "1a", 0, 0, 0], ["Ti", "2g", 0, 0, 0.1966], ["Ti", "2g", 0, 0, 0.389], ["In", "1d", 0.5, 0.5, 0.5], ["Al", "2h", 0.5, 0.5, 0.0981], ["Al", "2h", 0.5, 0.5, 0.2936]], "relaxed_in": "r²SCAN", "before_relaxation": {"source": "a calculated one from the Alexandria database", "space_group": "P4/mmm", "cell": {"a": 2.866, "c": 20.424}, "sites": [["Ti", "1a", 0, 0, 0], ["Ti", "2g", 0, 0, 0.1959], ["Ti", "2g", 0, 0, 0.388], ["In", "1d", 0.5, 0.5, 0.5], ["Al", "2h", 0.5, 0.5, 0.0979], ["Al", "2h", 0.5, 0.5, 0.2929]]}}, "values": {"formation_energy_eV_per_atom": -0.401, "energy_above_hull_meV_per_atom": 6, "cohesive_energy_eV_per_atom": 4.42, "band_gap_eV": 0.0, "states_at_fermi_level_per_eV_per_atom": 0.79, "unenhanced_sommerfeld_coefficient_mJ_per_K2_per_mol_of_atoms": 1.85, "density_g_per_cm3": 4.61, "volume_Å3_per_atom": 16.63, "magnetic_order": "none", "list_of_orders": [{"order": "spins opposed in all of the Ti1–Ti1 pairs at 2.85 Å (0.2 μB on Ti)", "energy_meV_per_magnetic_atom": -0.7}, {"order": "no moments", "energy_meV_per_magnetic_atom": 0}], "dimensions_of_bonding": 3, "is_polar": false, "nearest_neighbours_Å": {"Ti–Al": 2.8, "In–In": 2.85}, "neighbours": {"Ti1": "8 Al at 2.84 Å and 4 Ti at 2.85 Å [cuboctahedron]", "Ti2": "8 Al (4 at 2.83 and 4 at 2.85 Å) and 4 Ti at 2.85 Å [cuboctahedron]", "Ti3": "4 Al at 2.80 Å, 4 Ti at 2.85 Å and 4 In at 3.04 Å [cuboctahedron]", "In": "4 In at 2.85 Å and 8 Ti at 3.04 Å [cuboctahedron]", "Al1": "8 Ti (4 at 2.84 and 4 at 2.85 Å) and 4 Al at 2.85 Å [cuboctahedron]", "Al2": "8 Ti (4 at 2.80 and 4 at 2.83 Å) and 4 Al at 2.85 Å [cuboctahedron]"}, "lowest_mixture_of_other_formulas": [{"formula": "TiAl", "space_group": "P4/mmm", "share_of_atoms": 0.6, "formation_energy_eV_per_atom": -0.444, "structure_is_from": "the Materials Project"}, {"formula": "Ti2InAl", "space_group": "P4/mmm", "share_of_atoms": 0.4, "formation_energy_eV_per_atom": -0.354, "structure_is_from": "OQMD"}], "energy_above_that_mixture_meV_per_atom": 6}, "notes_on_the_results": {"notes": ["The relaxed crystal is itself among the listed phases, one from Alexandria.", "No state is clearly lower than this one, of those found from 29 collinear starts. The list's distances and energies, per Ti, are from rougher runs with fewer k-points, on the structure relaxed from parallel spins. With the two compared states relaxed and with the full k-points, the lowest of them lies 0.2 meV per Ti below this state, which is too little to count."]}, "run_times": {"relaxation_and_ground_state": ["The learned potential PET-MAD, first guess at the structure, which DFT may not use (10 atoms): 11 s on 4 vCPUs (AMD EPYC).", "r²SCAN single point, 24 runs: from 9 s (10 atoms, 196 k-points, light settings) to 74 s (10 atoms, 196 k-points, spin-polarised, light settings) on 4 vCPUs (AMD EPYC), summing to 11 min.", "r²SCAN single point, 26 runs (20 atoms, spin-polarised): from 8 s (121 k-points, light settings) to 40 s (98 k-points, light settings) on 16 vCPUs (AMD EPYC), summing to 6.5 min.", "r²SCAN relaxation, 2 runs (10 atoms, 242 k-points, spin-polarised, 5 steps): 13 to 17 s each on 16 vCPUs (AMD EPYC).", "r²SCAN single point with band energies (10 atoms, 256 k-points, bands at 155 k-points): 9 s on 16 vCPUs (AMD EPYC).", "Together these used 2.6 vCPU-hours."]}}